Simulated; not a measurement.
{"formula": "BaEuMgTe3", "space_group": "Cmcm", "property": "plasma frequency and Fermi velocity", "method": {"name": "r²SCAN+rVV10", "program": "The DFT code and BoltzTraP2 26.3.1", "known_error": "In our tests on 28 metals, its plasma frequencies missed the measured ones by 13% in the median and were mostly too high, most of all in the magnets Fe and FeSn, at 1.7 and 2.6 times the measured."}, "notes": ["BoltzTraP2 interpolated the bands from 238 irreducible k-points. The sums over the Fermi surface are at 300 K, without spin–orbit coupling. The plasma frequency is Drude's, unscreened. All electrons are taken to have one mean free path λ, which isn't calculated. Correlations that make electrons heavier are left out.", "These are the figures of the magnetic order that is given, and can change much with that order.", "The remaining notes are on the crystal's structure and ground state.", "r²SCAN can make the volume of a compound of divalent Eu 5% too small."], "caution": "Some of these results are doubtful; see the notes after them.", "structure": {"cell": {"a": 4.635, "b": 15.219, "c": 12.042}, "sites": [["Ba", "4c", 0, 0.2474, 0.25], ["Eu", "4a", 0, 0, 0], ["Mg", "4c", 0, 0.53, 0.25], ["Te", "4c", 0, 0.9216, 0.25], ["Te", "8f", 0, 0.3585, 0.5691]], "relaxed_in": "r²SCAN+rVV10", "starting_structure": "a calculated one from the Open Quantum Materials Database"}, "values": {"plasma_frequency_eV": 0.25, "rms_fermi_velocity_1e5_m_per_s": 1.67, "resistivity_times_mean_free_path_1e-16_ohm_m2": null, "lowest_plasma_frequency_eV": 0.2, "highest_plasma_frequency_eV": 0.32, "resistivity_times_mean_free_path_along_best_axis_1e-16_ohm_m2": null, "resistivity_times_mean_free_path_along_worst_axis_1e-16_ohm_m2": null, "spin_polarisation_of_current_percent": 98}, "ground_state": {"method": "r²SCAN+rVV10", "program": "dft", "energy_above_hull_meV_per_atom": 37, "magnetic_order": "ferromagnetic", "kind_of_order_is_decided_in_this_method": false}, "notes_on_the_results": {"notes": ["The plasma frequency is 0.32 eV along a, 0.22 along c and 0.20 along b, with a root mean square of 0.25.", "The resistivity times λ is 1300 × 10⁻¹⁶ Ω m² along a, 2500 along c and 3200 along b, with a harmonic mean of 2000. A product of over 999 isn't given as a value, since it is only rough, and the k-mesh's noise can make it far too low.", "The mean plasma frequency is 0.25 eV for the majority spin and 0.03 eV for the minority spin, which add in squares. In these sums the two spins have 0.03 and 0.00 states per eV and atom. With one relaxation time, the current's spin polarisation is 98%, in favour of the majority spin.", "r²SCAN+rVV10 puts europium's filled 4f states too high, so the real crystal may be a semiconductor, with no Fermi surface.", "In this method it has few carriers, whose number rests on a slight overlap of the bands, so these figures are only rough.", "The remaining notes are on the crystal's structure and ground state.", "The magnetic order is undecided, since the lowest states are too close to rank with confidence.", "r²SCAN puts europium's filled 4f states too high, which often closes a gap, and then makes its magnetic order unreliable. In that functional the crystal's electrons nearly fill whole bands, so the real one may well be a semiconductor.", "Spin–orbit coupling takes the ground state's density of states at the Fermi level from 0.05 to 0.00 per eV per atom.", "r²SCAN+rVV10 can choose the wrong magnetic order in a metal."]}, "run_times": {"this_property": ["r²SCAN+rVV10 single point with band energies, 5 runs (12 atoms, 216 k-points, spin-polarised): from 33 s (bands at 42 k-points) to 4.7 min (bands at 320 k-points) on 16 vCPUs (Intel Xeon), summing to 10 min.", "BoltzTraP2, band interpolation and Boltzmann transport, 3 runs (12 atoms, 18 bands): from 6 s (42 irreducible k-points) to 8 s (238 irreducible k-points) on 4 vCPUs (AMD EPYC), summing to 20 s.", "Together these used 2.7 vCPU-hours."]}}